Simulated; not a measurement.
{"formula": "Sr6YSc(BO3)6", "space_group": "R-3", "property": "relaxed structure and formation energy", "method": {"name": "r²SCAN", "program": "dft", "known_error": "On oxides and halides in our tests, it missed measured formation enthalpies by 0.07 eV per atom and volumes by 1% on average. Its competing phases and elements may have used any of our builds. Put on one zero, their energies agreed within 0.13 meV per atom in nine of ten, but about one magnetic run in fifty ended in another state."}, "notes": ["A learned potential took the relaxation's first steps, and DFT finished it. No distortion of lower symmetry was looked for, except any that an order of spins or orbitals brings, so the crystal may be unstable against one.", "The hull is built from a list of measured and predicted phases of these elements, in the same method. Most of those were relaxed by a learned potential and then loosely by DFT, which in a few left the potential's cell as it was.", "In our tests the cohesive energies of 22 transition metals missed by 0.4 eV per atom on average, and a compound carries its elements' errors in proportion.", "A label such as O1 counts that element's sites, in the structure's order.", "Our list of phases has no other structure of this formula, so none was compared.", "The gap in r²SCAN is typically 20 to 30% too narrow, by our tests."], "structure": {"cell": {"a": 12.253, "c": 9.268}, "sites": [["Sr", "18f", 0.0428, 0.4697, 0.3093], ["Y", "3a", 0, 0, 0], ["Sc", "3b", 0, 0, 0.5], ["B", "18f", 0.0574, 0.1968, 0.2385], ["O", "18f", 0.0022, 0.2626, 0.1901], ["O", "18f", 0.0381, 0.8739, 0.147], ["O", "18f", 0.0499, 0.1641, 0.3829]], "relaxed_in": "r²SCAN", "before_relaxation": {"source": "a measured one from the Crystallography Open Database", "space_group": "R-3", "cell": {"a": 12.284, "c": 9.268}, "sites": [["Sr", "18f", 0.0419, 0.468, 0.3091], ["Y", "3a", 0, 0, 0], ["Sc", "3b", 0, 0, 0.5], ["B", "18f", 0.0559, 0.1958, 0.2391], ["O", "18f", 0.001, 0.261, 0.1905], ["O", "18f", 0.039, 0.8746, 0.1477], ["O", "18f", 0.0489, 0.1639, 0.3838]]}}, "values": {"formation_energy_eV_per_atom": -3.191, "energy_above_hull_meV_per_atom": 0, "cohesive_energy_eV_per_atom": 6.54, "band_gap_eV": 5.25, "gap_is_direct": false, "least_direct_gap_eV": 5.3, "density_g_per_cm3": 4.19, "volume_Å3_per_atom": 12.55, "magnetic_order": "none", "dimensions_of_bonding": 3, "is_polar": false, "nearest_neighbours_Å": {"B–O": 1.36, "Sc–O": 2.09, "Y–O": 2.28, "Sr–O": 2.52}, "neighbours": {"Sr": "9 O at 2.52 to 2.95 Å", "Y": "6 O at 2.28 Å [YO₆ octahedron]", "Sc": "6 O at 2.09 Å [ScO₆ octahedron, angles 85 to 95°]", "B": "3 O (1 at 1.36 and 2 at 1.39 Å)", "O1": "1 B at 1.36 Å and 4 Sr at 2.53 to 2.95 Å", "O2": "1 B at 1.39 Å, 1 Y at 2.28 Å and 2 Sr at 2.52 and 2.69 Å", "O3": "1 B at 1.39 Å, 1 Sc at 2.09 Å (B–O–Sc 136°) and 3 Sr (1 at 2.71, 1 at 2.77 and 1 at 2.78 Å)"}, "shortest_distances_of_other_pairs_Å": {"Sr–B": 2.93, "Sr–Sc": 3.41, "Sr–Sr": 3.86}, "lowest_mixture_of_other_formulas": [{"formula": "Sr3Sc(BO3)3", "space_group": "R-3", "share_of_atoms": 0.5, "formation_energy_eV_per_atom": -3.181, "structure_is_from": "the Materials Project"}, {"formula": "Sr3(BO3)2", "space_group": "R-3c", "share_of_atoms": 0.344, "formation_energy_eV_per_atom": -3.097, "structure_is_from": "the Materials Project"}, {"formula": "YBO3", "space_group": "Cmcm", "share_of_atoms": 0.156, "formation_energy_eV_per_atom": -3.377, "structure_is_from": "the Materials Project"}], "energy_above_that_mixture_meV_per_atom": -9}, "measured": ["Measured at an unlisted temperature: a = 12.284 Å and c = 9.268 Å (Jiegon Huaxue 11, 196, 1992; COD 1511639). The relaxed volume is 0.5% smaller. In the measured cell, the relaxed fractional coordinates put every atom within 0.02 Å of its measured place.", "Measured: volume 12.62 Å³/atom (diffraction)."], "notes_on_the_results": {"notes": ["Through its 9 O, Sr shares faces with 2 Sr and 1 Sc, edges with 5 Sr and 3 B, and corners with 4 Sr, 2 Y and 3 B. Through its 6 O, Y shares corners with 12 Sr and 6 B. Through its 6 O, Sc shares faces with 6 Sr, and corners with 6 B. Through its 3 O, B shares edges with 3 Sr, and corners with 3 Sr, 1 Y and 1 Sc.", "The formation energy is relative to fcc Sr (ferromagnetic in r²SCAN, unlike the real metal; the moments lower that metal by about 8 meV per Sr atom), hcp Y (ferromagnetic in r²SCAN, unlike the real metal; the moments lower that metal by about 40 meV per Y atom), hcp Sc (ferromagnetic in r²SCAN, unlike the real metal; the moments lower that metal by about 40 meV per Sc atom), α-rhombohedral B and O₂ molecules.", "The relaxed crystal is itself among the listed phases, one from the Materials Project, and the Materials Project or the COD lists a sample in its space group.", "No moments survive from a start with parallel spins.", "The band gap is indirect, from a point near k = (0.67, −0.56, 0.17) to Γ. The least direct gap lies at Γ. Here k is in the reciprocal axes of the conventional cell."]}, "run_times": {"relaxation_and_ground_state": ["The learned potential PET-MAD, first guess at the structure, which DFT may not use (32 atoms): 11 s on 4 vCPUs (AMD EPYC).", "r²SCAN single point, 2 runs (32 atoms): 9 s (3×3×3 k-mesh, spin-polarised) and 11 s (100 k-points) on 16 vCPUs (AMD EPYC).", "r²SCAN relaxation (32 atoms, 3×3×3 k-mesh, 4 steps): 7 s on 16 vCPUs (AMD EPYC).", "r²SCAN single point with band energies, 2 runs (32 atoms, 3×3×3 k-mesh): 9 s (bands at 22 k-points) and 16 s (bands at 51 k-points) on 16 vCPUs (AMD EPYC).", "Together these used 15 vCPU-minutes."]}}